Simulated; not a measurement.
{"formula": "LaRuZn2", "space_group": "P2_1/m", "property": "optical response and colour of a metal", "method": {"name": "r²SCAN", "program": "dft", "known_error": "In our tests on 21 metals, its reflectance near 633 nm missed the measured one by 4 percentage points in the median, but by 19 to 28 in copper, TiN and AuAl₂, and in an earlier test by 38 in VN."}, "notes": ["The spectrum is that of independent particles, without local fields or spin–orbit coupling. The free electrons' damping isn't calculated, but taken as 0.1 eV. The transitions between bands are smeared by 0.1 eV, and their lifetimes, which would smooth peaks and dips, are left out.", "A reflectance is a flat surface's at normal incidence, and the colour is that of its mirror reflection in daylight. They and ε are means over polarisations. The film is free-standing and has that mean ε, and the sunlight is AM1.5G. The sphere is far smaller than the wavelength, and a value for a range is a mean over photon energy.", "r²SCAN misplaces the f levels of La, so the transitions from or to them are unreliable.", "The lowest plasmon is taken as the first energy at which ε₁ rises through zero with an ε₂ under 2, or under 5 if that zero is sharp. The strongest peak of energy loss can lie far higher. Over 8 eV ε₁ often grazes zero, so the plasmon can be many eV wide, and another zero could have counted. Its energy hasn't been tested against measurement."], "caution": "The crystal's structure or ground state is in some doubt; see the notes after the results.", "values": {"unscreened_plasma_energy_of_free_electrons_eV": 3.26, "least_unscreened_plasma_energy_over_polarisations_eV": 2.91, "polarisation_of_plasmon_and_onset": "in the direction in which the crystal conducts best", "lowest_plasmon_eV": 12.46, "interband_onset_eV": null, "reflectance_percent": {"450 nm": 50, "550 nm": 53, "633 nm": 55, "650 nm": 55}, "permittivity_at_633_nm": {"ε1": 0.92, "ε2": 18}, "interband_ε2": {"0.5 eV": 81, "0.75 eV": 54, "1 eV": 36, "1.25 eV": 27, "1.5 eV": 25, "2 eV": 18, "3 eV": 13, "5 eV": 7.7}, "colour_CIELAB": {"L*": 78, "a*": 1, "b*": 3, "C*": 3}, "sunlight_absorbed_by_an_opaque_piece_percent": 42, "daylight_through_a_10_nm_film_percent": 23, "width_of_hyperbolic_range_eV": 0.0, "absorption_of_a_small_sphere_in_water_um2_per_um3": {"400 to 700 nm": 17, "700 to 1350 nm": 5.2}, "mean_interband_ε2_from_800_to_2500_nm": 42}, "structure": {"cell": {"a": 4.524, "b": 6.855, "c": 5.222, "beta": 108.56}, "sites": [["La", "2e", 0.0342, 0.25, 0.1312], ["Ru", "2e", 0.8674, 0.25, 0.6012], ["Zn", "4f", 0.3985, 0.0583, 0.6976]], "relaxed_in": "r²SCAN", "starting_structure": "a calculated one from the Open Quantum Materials Database"}, "ground_state": {"method": "r²SCAN", "program": "dft", "energy_above_hull_meV_per_atom": 46, "magnetic_order": "none"}, "notes_on_the_results": {"notes": ["The free electrons' plasma energy is 3.26 eV (3.6 along b, 3.3 at 24° from c and 2.9 at 43° from a). The plasmon is given for light polarised in the direction in which the crystal conducts best. That polarisation's ε₁ first rises through zero at 2.53 eV, but with an ε₂ of 9.1 that is too damped to count as a plasmon. The lowest zero that is sharp, or has little loss, is the plasmon at 12.46 eV.", "For light polarised in the direction in which the crystal conducts best, the ε₂ of the transitions between bands is already over 1 at 0.3 eV, the lowest energy that is looked at, so no onset is given. A clear window, in which it stays under 1 just above the plasmon, is looked for only where the plasmon lies under 5 eV.", "At 633 nm, by axis, ε is −5.1 + 14i along b, −3.8 + 16i nearly perpendicular to the bc plane and 12 + 24i at 4° from c. Depending on the polarisation, the reflectance runs from 52 to 57%, a contrast of 5 points.", "The absorption of a small sphere of it in water has no strong, clear peak between 0.5 and 5 eV, but rises to 67 μm² per μm³ by 5 eV. The sphere's plasmon needs ε₁ near −3.5 and a small ε₂.", "From 1.17 eV to 4.01 eV, ε₁ is negative for one polarisation and positive for another, and that is the widest of several such stretches. But to count as hyperbolic it has to be larger in size than ε₂ in both, and no such range is 0.05 eV wide. Within that stretch it comes nearest at 1.58 eV, where ε is −11 + 24i at 5° from a and 11 + 24i nearly perpendicular to the ab plane.", "The remaining notes are on the crystal's structure and ground state.", "The crystal lies 46 meV per atom above another structure of this formula, one built by analogy with a form of Ca₂LaRu, in space group Pnma."]}, "run_times": {"this_property": ["r²SCAN single point with independent-particle optics (8 atoms, 450 k-points, 131 bands, k·p interpolation between the k-points): 3.3 min on 4 vCPUs (Intel Xeon)."]}}